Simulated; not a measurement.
{"formula": "PtAu", "space_group": "R-3m", "property": "plasma frequency and Fermi velocity", "method": {"name": "r²SCAN", "program": "The DFT code and BoltzTraP2 26.3.1", "known_error": "In our tests on 28 metals, its plasma frequencies missed the measured ones by 13% in the median and were mostly too high, most of all in the magnets Fe and FeSn, at 1.7 and 2.6 times the measured."}, "notes": ["BoltzTraP2 interpolated the bands from 1513 irreducible k-points. The sums over the Fermi surface are at 300 K, without spin–orbit coupling. The plasma frequency is Drude's, unscreened. All electrons are taken to have one mean free path λ, which isn't calculated. Correlations that make electrons heavier are left out."], "caution": "The crystal's structure or ground state is in some doubt; see the notes after the results.", "structure": {"cell": {"a": 2.823, "c": 14.176}, "sites": [["Pt", "3a", 0, 0, 0], ["Au", "3b", 0, 0, 0.5]], "relaxed_in": "r²SCAN", "starting_structure": "a calculated one from the Materials Project"}, "values": {"plasma_frequency_eV": 6.92, "rms_fermi_velocity_1e5_m_per_s": 8.12, "resistivity_times_mean_free_path_1e-16_ohm_m2": 8.52, "lowest_plasma_frequency_eV": 6.02, "highest_plasma_frequency_eV": 7.34, "resistivity_times_mean_free_path_along_best_axis_1e-16_ohm_m2": 7.31, "resistivity_times_mean_free_path_along_worst_axis_1e-16_ohm_m2": 12.7}, "ground_state": {"method": "r²SCAN", "program": "dft", "energy_above_hull_meV_per_atom": 24, "magnetic_order": "none"}, "notes_on_the_results": {"notes": ["The plasma frequency is 7.34 eV in the ab plane and 6.02 along c, with a root mean square of 6.92. On their own k-mesh, these sums have 0.45 states per eV and atom at the Fermi level.", "The resistivity times λ is 7.31 × 10⁻¹⁶ Ω m² in the ab plane and 12.7 along c, with a harmonic mean of 8.52.", "The remaining notes are on the crystal's structure and ground state.", "Learned potentials relaxed some other structures of this formula and put them higher, and DFT didn't calculate them, so one may still be lower."]}, "run_times": {"this_property": ["r²SCAN single point with band energies, 5 runs (2 atoms, 1,372 k-points): from 8 s (bands at 213 k-points) to 10 s (bands at 1,513 k-points) on 4 vCPUs (AMD EPYC), summing to 43 s.", "BoltzTraP2, band interpolation and Boltzmann transport, 3 runs (2 atoms, 4 bands): from 9 s (213 irreducible k-points) to 18 s (1,513 irreducible k-points) on 4 vCPUs (Intel Xeon), summing to 38 s.", "Together these used 5.4 vCPU-minutes."]}}